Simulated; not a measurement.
{"formula": "BaNiRu2O8", "space_group": "C2/m", "property": "electric field gradients and quadrupole couplings", "method": {"name": "r²SCAN+U (U = 2.4 eV on Ni)", "program": "our DFT code", "known_error": "In our tests on 74 crystals, none a known magnet or with a U, 83 quadrupole couplings lay typically 10% from the measured ones, but small ones can be far off, and in four salts with nearly degenerate d orbitals Fe's Mössbauer splittings were mostly 1.6 to 3 times too large."}, "notes": ["The gradients are for atoms at rest. Vzz is the tensor's principal value of largest size. A coupling is the size of eQVzz/h, for the isotope's tabulated quadrupole moment Q (Stone, IAEA, INDC(NDS)-0833, 2021). A site's number counts its element's sites in the structure's order.", "The gradient at Ni is less sure than the known error says. In our repeats of gradients over 0.3 × 10²¹ V/m² that passed our other checks, our DFT code's and VASP's sizes differed by over a quarter at 17 of 48 sites of Ni and 12 of 44 of Ir, against 4% of all others.", "The gradients are those of the magnetic state, whose order, uneven filling of the orbitals or slight distortion can give a site a gradient or an asymmetry that the structure's symmetry forbids. Where it makes a site's atoms differ, the largest is given. An NQR line leaves out the hyperfine field of that order, which would split it.", "The remaining notes are on the crystal's structure and ground state.", "r²SCAN+U can choose the wrong magnetic order, or give one to a crystal that really has none."], "caution": "The crystal's structure or ground state is in some doubt; see the notes after the results.", "structure": {"cell": {"a": 8.417, "b": 5.719, "c": 7.724, "beta": 95.92}, "sites": [["Ba", "2a", 0, 0, 0], ["Ni", "2c", 0, 0, 0.5], ["Ru", "4i", 0.3833, 0, 0.7008], ["O", "4i", 0.2362, 0, 0.5238], ["O", "4i", 0.3117, 0, 0.9087], ["O", "8j", -0.0007, 0.2408, 0.3038]], "relaxed_in": "r²SCAN+U (U = 2.4 eV on Ni)", "starting_structure": "a calculated one from the Alexandria database"}, "values": {"sites": {"Ba": {"Vzz_1e21_V_per_m2": -18.9, "asymmetry": 0.04, "isotope": "137Ba", "quadrupole_coupling_size_MHz": 108, "highest_NQR_line_MHz": 54.1}, "Ni": {"Vzz_1e21_V_per_m2": -2.25, "asymmetry": 0.01, "isotope": "61Ni", "quadrupole_coupling_size_MHz": 8.82, "highest_NQR_line_MHz": 4.41}, "Ru": {"Vzz_1e21_V_per_m2": 4.13, "asymmetry": 0.03, "isotope": "101Ru", "quadrupole_coupling_size_MHz": 45.9, "highest_NQR_line_MHz": 13.8}, "O1": {"Vzz_1e21_V_per_m2": 9.07, "asymmetry": 0.39, "Vzz_axis": "towards a neighbouring Ru", "isotope": "17O", "quadrupole_coupling_size_MHz": 5.61, "highest_NQR_line_MHz": 1.64}, "O2": {"Vzz_1e21_V_per_m2": 9.43, "asymmetry": 0.11, "Vzz_axis": "towards a neighbouring Ru", "isotope": "17O", "quadrupole_coupling_size_MHz": 5.84, "highest_NQR_line_MHz": 1.75}, "O3": {"Vzz_1e21_V_per_m2": 9.65, "asymmetry": 0.21, "Vzz_axis": "towards a neighbouring Ru", "isotope": "17O", "quadrupole_coupling_size_MHz": 5.97, "highest_NQR_line_MHz": 1.78}}}, "ground_state": {"method": "r²SCAN+U", "program": "our DFT code", "energy_above_hull_meV_per_atom": 88, "magnetic_order": "antiferromagnetic"}, "notes_on_the_results": {"notes": ["By Löwdin's projections, O1's p orbital along the axis of Vzz holds 1.43 electrons, and the two across it 1.68 each on average; O2's p orbital along the axis of Vzz holds 1.41 electrons, and the two across it 1.68 each on average; O3's p orbital along the axis of Vzz holds 1.44 electrons, and the two across it 1.71 each on average. These counts move charge from anions to cations, so they compare only between sites with like neighbours, and to about 0.03 electron. In our tests such counts followed large changes of a gradient, but not always those of about 10%.", "The remaining notes are on the crystal's structure and ground state.", "The crystal has moments on Ru, which has no U, and in our tests on such compounds the gap in r²SCAN+U was typically a third of HSE06's.", "The ground state leaves out spin–orbit coupling, which is strong on Ru, and can change or remove the moments, and with them the order and any gap."]}, "run_times": {"this_property": ["Our DFT code, r²SCAN+U single point with electric field gradients (24 atoms, 98 k-points, spin-polarised): 30 s on 16 vCPUs (AMD EPYC).", "Our DFT code, r²SCAN+U single point (24 atoms, 98 k-points, spin-polarised): 36 s on 16 vCPUs (AMD EPYC).", "Together these used 18 vCPU-minutes."]}}